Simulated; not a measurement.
{"material": "amorphous Ta₂O₅ on Si₃Ge", "family": "amorphous insulators on silicon, germanium and other cubic channels", "design": {"channel": "Si3Ge", "host": "Ta", "guest": null, "share": 0.2, "nitrogen": 0}, "what": "one periodic stack of amorphous Ta₂O₅ and Si₃Ge(001), with two interfaces", "formula": "Ta32Ge24O96Si64", "method": "A stack is periodic, with two abrupt interfaces on Si₃Ge(001), and has no native oxide, interlayer, hydrogen or fixed charge. The insulator has just enough extra anions to take the electrons of the faces' cut bonds. The channel is an unstrained, ordered cell of eight atoms, and not a random alloy. The insulator was melted and quenched between the faces by the learned potential PET-MAD, with every mass set to 25 u, under restraints that keep the channel whole, its back bonds free of anions, the anions apart and the film unpolarised. Then r²SCAN relaxed it for up to about eight steps at one k-point, with the channel's inner planes held, and lined up the two sides by the potentials at their atoms. The insulator's edges are medians over 6 cells of the glass alone, which PET-MAD quenched and r²SCAN relaxed. They are from PBE0 with 1/ε∞ of exact exchange, in one snapshot of PET-MAD's zero-point and 300 K vibrations. The channel's edges are HSE06's at r²SCAN's lattice, with the valence edge raised as spin–orbit coupling raises r²SCAN's. The code is our DFT code, but for the channel's lattice and spin–orbit shift and the glass's ε∞, which are VASP's.", "check_against_measurements": {"summary": "This method failed its check, against internal photoemission from one group on 12 channels and photoemission from seven groups on silicon. Between channels, a change in the insulator's conduction edge over the channel's valence edge was 0.68 eV off (root mean square), where 0.5 was allowed and predicting no change gives 0.70. A change of insulator was 0.69 eV off for electrons, against 0.64, and 0.87 for holes, against 0.92. Without silica, both were about twice as far off as predicting no change. Against internal photoemission, the conduction edges of insulators other than silica lay 0.5 eV too low on silicon, on average, and 0.5 eV too high on germanium. Barriers for holes were 0.7 eV too high on average, and Al₂O₃'s and HfO₂'s on silicon 0.9 to 2.3 eV too high. Nine of the alloy channels weren't compared, SiGe among them. The channel's gap, which the barrier for electrons subtracts, is unchecked, as are the density, the permittivity and the bonds.", "properties": {}}, "caveats": ["The potential feels no long-range field, and it sets where the ions near the interface end up, and so the interface's dipole. Melting eight pairs again in r²SCAN moved their mean barriers by up to 0.7 eV, and the standard errors leave that out.", "A stack has a gap if r²SCAN gives it over 0.3 eV at its one k-point. The others are averaged in, and the mean is unsound if they are the majority.", "By our own rule, a cell is partly crystallised if its cations' strongest Bragg peak is over half a perfect crystal's. Glassy ones have 0.15 to 0.4 of it, and some lie between.", "The hybrid's gaps of these glasses can miss those of real films by about 2 eV either way. Silica's is 9.9 eV against a measured 8.9 (Afanas'ev and Stesmans, 2000)."], "against_photoemission": "This very pair wasn't compared. In the check's Ta₂O₅ on Si, the barrier for holes is 0.53 eV above one group's measured value. This design may miss by another amount.", "this_stack": {"electron_barrier_ev": 1.16, "hole_barrier_ev": 3.604, "r2scan_gap_at_one_k_point_ev": 1.206}, "mean_of_all_stacks": {"electron_barrier_ev": 0.82, "hole_barrier_ev": 3.944, "percent_with_a_gap": 90.0}, "partly_crystallised": false, "strongest_bragg_peak_of_the_cations": 0.265, "mean_atom_of_the_channel_faces": {"bonds_to_insulator_anions": 2.0, "bonds_to_insulator_cations": 0.0, "bonds_along_the_face": 0.0, "share_with_under_four_bonds": 0.0}, "largest_force_left_ev_angstrom": 0.312, "quench_ps": 13.8, "structure_from_learned_potential": {"lattice_angstrom": [[10.99, 0.0, 0.0], [0.0, 10.99, 0.0], [0.0, 0.0, 32.659]], "sites_fractional": [["Si", 0.0149, 0.0378, 0.4196], ["Si", 0.2298, 0.23, 0.4219], ["Si", 0.9731, 0.4821, 0.4172], ["Si", 0.2668, 0.789, 0.4187], ["Si", 0.481, 0.9834, 0.4307], ["Si", 0.7572, 0.29, 0.4223], ["Si", 0.5208, 0.5327, 0.4163], ["Si", 0.7334, 0.7237, 0.4173], ["Ge", 0.1248, 0.3741, 0.3799], ["Si", 0.3827, 0.1275, 0.3838], ["Ge", 0.1181, 0.8871, 0.3785], ["Si", 0.375, 0.6412, 0.3788], ["Ge", 0.6208, 0.3833, 0.3764], ["Si", 0.8672, 0.1406, 0.3812], ["Ge", 0.6207, 0.8786, 0.3833], ["Si", 0.8746, 0.6254, 0.3753], ["Si", 0.9981, 0.251, 0.3367], ["Ge", 0.256, 0.007, 0.3371], ["Si", 0.0013, 0.7529, 0.3365], ["Ge", 0.253, 0.5045, 0.338], ["Si", 0.4983, 0.2492, 0.3378], ["Ge", 0.7503, 0.003, 0.3391], ["Si", 0.502, 0.7564, 0.3364], ["Ge", 0.7518, 0.5009, 0.3336], ["Si", 0.1236, 0.1264, 0.2945], ["Si", 0.3764, 0.3736, 0.2945], ["Si", 0.1236, 0.6264, 0.2945], ["Si", 0.3764, 0.8736, 0.2945], ["Si", 0.6236, 0.1264, 0.2945], ["Si", 0.8764, 0.3736, 0.2945], ["Si", 0.6236, 0.6264, 0.2945], ["Si", 0.8764, 0.8736, 0.2945], ["Si", 0.9986, 0.0014, 0.2533], ["Si", 0.2514, 0.2486, 0.2533], ["Si", 0.9986, 0.5014, 0.2533], ["Si", 0.2514, 0.7486, 0.2533], ["Si", 0.4986, 0.0014, 0.2533], ["Si", 0.7514, 0.2486, 0.2533], ["Si", 0.4986, 0.5014, 0.2533], ["Si", 0.7514, 0.7486, 0.2533], ["Ge", 0.1236, 0.3736, 0.2113], ["Si", 0.3764, 0.1264, 0.2113], ["Ge", 0.1236, 0.8736, 0.2113], ["Si", 0.3764, 0.6264, 0.2113], ["Ge", 0.6236, 0.3736, 0.2113], ["Si", 0.8764, 0.1264, 0.2113], ["Ge", 0.6236, 0.8736, 0.2113], ["Si", 0.8764, 0.6264, 0.2113], ["Si", 0.9986, 0.2486, 0.1683], ["Ge", 0.2514, 0.0014, 0.1683], ["Si", 0.9986, 0.7486, 0.1683], ["Ge", 0.2514, 0.5014, 0.1683], ["Si", 0.4986, 0.2486, 0.1683], ["Ge", 0.7514, 0.0014, 0.1683], ["Si", 0.4986, 0.7486, 0.1683], ["Ge", 0.7514, 0.5014, 0.1683], ["Si", 0.1236, 0.1264, 0.1262], ["Si", 0.3764, 0.3736, 0.1262], ["Si", 0.1236, 0.6264, 0.1262], ["Si", 0.3764, 0.8736, 0.1262], ["Si", 0.6236, 0.1264, 0.1262], ["Si", 0.8764, 0.3736, 0.1262], ["Si", 0.6236, 0.6264, 0.1262], ["Si", 0.8764, 0.8736, 0.1262], ["Si", 0.9982, 0.9978, 0.0837], ["Si", 0.2596, 0.244, 0.086], ["Si", 0.999, 0.4999, 0.0854], ["Si", 0.2492, 0.7524, 0.0845], ["Si", 0.5037, 0.9937, 0.0838], ["Si", 0.7551, 0.2468, 0.0853], ["Si", 0.4988, 0.4986, 0.086], ["Si", 0.7541, 0.7473, 0.0829], ["Ge", 0.1304, 0.371, 0.0477], ["Si", 0.3843, 0.1222, 0.0426], ["Ge", 0.1103, 0.8597, 0.0396], ["Si", 0.3839, 0.6321, 0.0457], ["Ge", 0.6179, 0.3634, 0.0456], ["Si", 0.8822, 0.13, 0.0417], ["Ge", 0.6217, 0.8624, 0.0388], ["Si", 0.8812, 0.6221, 0.0407], ["Si", 0.0364, 0.2338, 0.0034], ["Ge", 0.2327, 0.0102, 0.005], ["Si", 0.0199, 0.7065, 0.9917], ["Ge", 0.2433, 0.516, 0.0073], ["Si", 0.5291, 0.2201, 0.9994], ["Ge", 0.7401, 0.012, 0.0008], ["Si", 0.5203, 0.7099, 0.9958], ["Ge", 0.733, 0.502, 0.0043], ["O", 0.0824, 0.7286, 0.6679], ["O", 0.3983, 0.2462, 0.6035], ["O", 0.7863, 0.4165, 0.9623], ["O", 0.5228, 0.0173, 0.4773], ["O", 0.169, 0.9418, 0.6861], ["O", 0.5053, 0.3126, 0.8775], ["Ta", 0.54, 0.5804, 0.7841], ["O", 0.2722, 0.959, 0.9557], ["O", 0.6827, 0.149, 0.8399], ["Ta", 0.6744, 0.2616, 0.6362], ["Ta", 0.9315, 0.667, 0.8912], ["O", 0.9299, 0.6726, 0.6129], ["Ta", 0.0545, 0.8428, 0.807], ["O", 0.8212, 0.7771, 0.4524], ["O", 0.012, 0.2938, 0.8757], ["O", 0.4208, 0.9308, 0.6666], ["Ta", 0.6064, 0.0072, 0.532], ["O", 0.8434, 0.8389, 0.8824], ["O", 0.838, 0.8713, 0.6413], ["O", 0.9642, 0.733, 0.9465], ["Ta", 0.8376, 0.1517, 0.8051], ["O", 0.5686, 0.4437, 0.8125], ["O", 0.3561, 0.8746, 0.8864], ["Ta", 0.2218, 0.6024, 0.8226], ["O", 0.3541, 0.1555, 0.6786], ["O", 0.9947, 0.7605, 0.5086], ["O", 0.3654, 0.5977, 0.7909], ["O", 0.5878, 0.9322, 0.7346], ["O", 0.3264, 0.028, 0.7503], ["Ta", 0.2701, 0.3764, 0.6074], ["O", 0.1338, 0.6162, 0.9846], ["O", 0.006, 0.0411, 0.6277], ["O", 0.0084, 0.3128, 0.9633], ["O", 0.1052, 0.6034, 0.5518], ["O", 0.7816, 0.3123, 0.8006], ["Ta", 0.4265, 0.5478, 0.6668], ["O", 0.6816, 0.9153, 0.8177], ["O", 0.663, 0.7144, 0.7804], ["O", 0.2679, 0.2781, 0.7471], ["O", 0.6856, 0.9569, 0.5831], ["O", 0.3694, 0.8853, 0.4346], ["Ta", 0.4206, 0.4032, 0.9204], ["O", 0.9514, 0.9933, 0.4626], ["Ta", 0.6699, 0.3258, 0.5228], ["Ta", 0.3959, 0.3122, 0.7149], ["O", 0.5598, 0.3782, 0.6683], ["O", 0.6264, 0.6124, 0.9842], ["O", 0.4658, 0.0252, 0.5676], ["Ta", 0.7364, 0.8805, 0.7616], ["O", 0.6294, 0.6249, 0.4329], ["O", 0.2139, 0.1854, 0.8151], ["O", 0.1259, 0.1287, 0.4334], ["Ta", 0.2669, 0.8438, 0.6555], ["O", 0.6861, 0.2707, 0.4649], ["Ta", 0.6502, 0.3137, 0.8452], ["Ta", 0.6991, 0.4926, 0.6905], ["O", 0.1499, 0.717, 0.7838], ["Ta", 0.4557, 0.0371, 0.7171], ["O", 0.5342, 0.6796, 0.839], ["Ta", 0.879, 0.8788, 0.4974], ["O", 0.8379, 0.5932, 0.6834], ["O", 0.6955, 0.1462, 0.5315], ["Ta", 0.4482, 0.7266, 0.8957], ["O", 0.4893, 0.553, 0.9084], ["Ta", 0.8883, 0.3429, 0.9216], ["O", 0.7553, 0.3734, 0.8832], ["O", 0.4408, 0.4841, 0.7276], ["O", 0.1415, 0.4915, 0.6238], ["Ta", 0.1697, 0.2878, 0.859], ["O", 0.5162, 0.1948, 0.7329], ["O", 0.4484, 0.4637, 0.452], ["O", 0.2693, 0.5558, 0.4956], ["Ta", 0.2177, 0.9757, 0.9008], ["O", 0.1698, 0.4415, 0.8247], ["O", 0.1324, 0.1304, 0.9905], ["O", 0.9096, 0.9607, 0.5495], ["O", 0.3379, 0.6924, 0.676], ["O", 0.9544, 0.5089, 0.9077], ["O", 0.5882, 0.6105, 0.667], ["O", 0.8512, 0.1701, 0.9209], ["O", 0.6041, 0.8073, 0.895], ["O", 0.574, 0.1194, 0.6482], ["O", 0.6266, 0.1192, 0.9853], ["O", 0.2777, 0.2846, 0.466], ["Ta", 0.6927, 0.7707, 0.8473], ["O", 0.1339, 0.9116, 0.8524], ["O", 0.7925, 0.6286, 0.8587], ["O", 0.4866, 0.2883, 0.9586], ["O", 0.2619, 0.0088, 0.6194], ["O", 0.1653, 0.2459, 0.6243], ["O", 0.7974, 0.9562, 0.9542], ["O", 0.8889, 0.8228, 0.7979], ["O", 0.2145, 0.7747, 0.6048], ["O", 0.3258, 0.4634, 0.9657], ["O", 0.9981, 0.1921, 0.7823], ["O", 0.6551, 0.3256, 0.5855], ["O", 0.4459, 0.7471, 0.9548], ["O", 0.8429, 0.8167, 0.719], ["Ta", 0.0943, 0.6452, 0.6074], ["O", 0.1916, 0.7506, 0.4597], ["Ta", 0.1374, 0.1012, 0.6549], ["O", 0.2715, 0.3785, 0.8935], ["O", 0.046, 0.9783, 0.9216], ["O", 0.7943, 0.0463, 0.7619], ["O", 0.0548, 0.6835, 0.8522], ["O", 0.2654, 0.3761, 0.5497], ["Ta", 0.911, 0.7431, 0.671], ["Ta", 0.4217, 0.0891, 0.6201], ["Ta", 0.3517, 0.4071, 0.4982], ["O", 0.7804, 0.438, 0.5211], ["O", 0.8713, 0.383, 0.4303], ["O", 0.0974, 0.1611, 0.7068], ["O", 0.7079, 0.8849, 0.5091], ["O", 0.3914, 0.5159, 0.6117], ["O", 0.6667, 0.5055, 0.7443], ["O", 0.7852, 0.3521, 0.6699], ["Ta", 0.1492, 0.1353, 0.7633], ["O", 0.8, 0.1533, 0.6191], ["O", 0.9056, 0.0593, 0.8494], ["O", 0.0264, 0.5364, 0.4608], ["O", 0.299, 0.6496, 0.8698], ["Ta", 0.1141, 0.638, 0.4949], ["Ta", 0.8876, 0.0037, 0.9063], ["Ta", 0.8434, 0.9955, 0.6021], ["O", 0.5041, 0.3799, 0.5227], ["O", 0.3173, 0.396, 0.6695], ["O", 0.2299, 0.1387, 0.8907], ["O", 0.095, 0.9696, 0.7714]]}, "structure_after_r2scan": {"lattice_angstrom": [[10.99, 0.0, 0.0], [0.0, 10.99, 0.0], [0.0, 0.0, 32.659]], "sites_fractional": [["Si", 0.0141, 0.0359, 0.4195], ["Si", 0.2274, 0.2255, 0.4196], ["Si", 0.9717, 0.4759, 0.4158], ["Si", 0.2717, 0.78, 0.4161], ["Si", 0.4768, 0.9796, 0.4262], ["Si", 0.7575, 0.2863, 0.4231], ["Si", 0.517, 0.5336, 0.4176], ["Si", 0.7364, 0.7148, 0.4186], ["Ge", 0.1238, 0.3712, 0.3788], ["Si", 0.3791, 0.1243, 0.382], ["Ge", 0.1153, 0.8809, 0.3799], ["Si", 0.3787, 0.6383, 0.3765], ["Ge", 0.6162, 0.3796, 0.3788], ["Si", 0.8673, 0.139, 0.3814], ["Ge", 0.6263, 0.8749, 0.3844], ["Si", 0.8737, 0.6205, 0.375], ["Si", 0.9966, 0.2492, 0.336], ["Ge", 0.2518, 0.0027, 0.3368], ["Si", 0.999, 0.7501, 0.3362], ["Ge", 0.2527, 0.5029, 0.337], ["Si", 0.4972, 0.2478, 0.3373], ["Ge", 0.7509, 0.0022, 0.3387], ["Si", 0.5054, 0.7567, 0.3358], ["Ge", 0.7475, 0.4966, 0.334], ["Si", 0.1236, 0.1264, 0.2945], ["Si", 0.3764, 0.3736, 0.2945], ["Si", 0.1236, 0.6264, 0.2945], ["Si", 0.3764, 0.8736, 0.2945], ["Si", 0.6236, 0.1264, 0.2945], ["Si", 0.8764, 0.3736, 0.2945], ["Si", 0.6236, 0.6264, 0.2945], ["Si", 0.8764, 0.8736, 0.2945], ["Si", 0.9986, 0.0014, 0.2533], ["Si", 0.2514, 0.2486, 0.2533], ["Si", 0.9986, 0.5014, 0.2533], ["Si", 0.2514, 0.7486, 0.2533], ["Si", 0.4986, 0.0014, 0.2533], ["Si", 0.7514, 0.2486, 0.2533], ["Si", 0.4986, 0.5014, 0.2533], ["Si", 0.7514, 0.7486, 0.2533], ["Ge", 0.1236, 0.3736, 0.2113], ["Si", 0.3764, 0.1264, 0.2113], ["Ge", 0.1236, 0.8736, 0.2113], ["Si", 0.3764, 0.6264, 0.2113], ["Ge", 0.6236, 0.3736, 0.2113], ["Si", 0.8764, 0.1264, 0.2113], ["Ge", 0.6236, 0.8736, 0.2113], ["Si", 0.8764, 0.6264, 0.2113], ["Si", 0.9986, 0.2486, 0.1683], ["Ge", 0.2514, 0.0014, 0.1683], ["Si", 0.9986, 0.7486, 0.1683], ["Ge", 0.2514, 0.5014, 0.1683], ["Si", 0.4986, 0.2486, 0.1683], ["Ge", 0.7514, 0.0014, 0.1683], ["Si", 0.4986, 0.7486, 0.1683], ["Ge", 0.7514, 0.5014, 0.1683], ["Si", 0.1236, 0.1264, 0.1262], ["Si", 0.3764, 0.3736, 0.1262], ["Si", 0.1236, 0.6264, 0.1262], ["Si", 0.3764, 0.8736, 0.1262], ["Si", 0.6236, 0.1264, 0.1262], ["Si", 0.8764, 0.3736, 0.1262], ["Si", 0.6236, 0.6264, 0.1262], ["Si", 0.8764, 0.8736, 0.1262], ["Si", 0.995, 0.0001, 0.0842], ["Si", 0.2578, 0.2475, 0.0868], ["Si", 0.9976, 0.5035, 0.0855], ["Si", 0.248, 0.7527, 0.0837], ["Si", 0.5003, 0.9976, 0.0839], ["Si", 0.753, 0.2495, 0.0862], ["Si", 0.4968, 0.5009, 0.0858], ["Si", 0.7516, 0.7516, 0.0828], ["Ge", 0.1333, 0.3781, 0.0485], ["Si", 0.3806, 0.1281, 0.043], ["Ge", 0.1118, 0.8699, 0.0399], ["Si", 0.3786, 0.6289, 0.0435], ["Ge", 0.622, 0.3704, 0.0461], ["Si", 0.877, 0.1325, 0.0426], ["Ge", 0.6226, 0.8739, 0.0382], ["Si", 0.8795, 0.6274, 0.0406], ["Si", 0.0274, 0.2439, 0.0079], ["Ge", 0.2233, 0.0277, 0.0049], ["Si", 0.0183, 0.7212, 0.9946], ["Ge", 0.2367, 0.5174, 0.0022], ["Si", 0.523, 0.2329, 0.0023], ["Ge", 0.7341, 0.0283, 0.9981], ["Si", 0.5176, 0.7218, 0.9991], ["Ge", 0.7299, 0.5127, 0.0034], ["O", 0.0247, 0.6493, 0.665], ["O", 0.3644, 0.1976, 0.5973], ["O", 0.7688, 0.4451, 0.9554], ["O", 0.519, 0.0178, 0.4725], ["O", 0.1516, 0.885, 0.6816], ["O", 0.5446, 0.3084, 0.8932], ["Ta", 0.5573, 0.5808, 0.7988], ["O", 0.2583, 0.9761, 0.955], ["O", 0.7257, 0.128, 0.8641], ["Ta", 0.6512, 0.2167, 0.6371], ["Ta", 0.9305, 0.6992, 0.8948], ["O", 0.8805, 0.6156, 0.6068], ["Ta", 0.0633, 0.8495, 0.8081], ["O", 0.8314, 0.751, 0.455], ["O", 0.0507, 0.3305, 0.8904], ["O", 0.4121, 0.8773, 0.6544], ["Ta", 0.5992, 0.9891, 0.5257], ["O", 0.8403, 0.8636, 0.8816], ["O", 0.7958, 0.8191, 0.6394], ["O", 0.9634, 0.7625, 0.9499], ["Ta", 0.8008, 0.0981, 0.8034], ["O", 0.5971, 0.4494, 0.8281], ["O", 0.3518, 0.8906, 0.8893], ["Ta", 0.2365, 0.6103, 0.8229], ["O", 0.3203, 0.0967, 0.6722], ["O", 0.0263, 0.773, 0.5035], ["O", 0.3836, 0.5782, 0.794], ["O", 0.6051, 0.8855, 0.725], ["O", 0.3576, 0.9269, 0.7413], ["Ta", 0.2312, 0.3227, 0.5994], ["O", 0.1275, 0.6272, 0.9852], ["O", 0.9829, 0.9823, 0.6286], ["O", 0.9837, 0.3427, 0.9741], ["O", 0.0569, 0.578, 0.5466], ["O", 0.6978, 0.238, 0.7986], ["Ta", 0.3769, 0.4928, 0.6607], ["O", 0.7001, 0.9377, 0.8138], ["O", 0.6802, 0.7156, 0.7913], ["O", 0.2417, 0.2317, 0.7415], ["O", 0.6657, 0.9245, 0.5779], ["O", 0.3689, 0.8794, 0.4334], ["Ta", 0.4227, 0.4186, 0.921], ["O", 0.9452, 0.9913, 0.4623], ["Ta", 0.6635, 0.308, 0.5245], ["Ta", 0.3664, 0.2479, 0.7048], ["O", 0.5132, 0.3205, 0.6605], ["O", 0.6222, 0.625, 0.9862], ["O", 0.4489, 0.9872, 0.5592], ["Ta", 0.7512, 0.8489, 0.7555], ["O", 0.6287, 0.6213, 0.4344], ["O", 0.1496, 0.2099, 0.8117], ["O", 0.1249, 0.1257, 0.4343], ["Ta", 0.2517, 0.7977, 0.6493], ["O", 0.6872, 0.2635, 0.4662], ["Ta", 0.6679, 0.2947, 0.8551], ["Ta", 0.6261, 0.4448, 0.6948], ["O", 0.1682, 0.7285, 0.7866], ["Ta", 0.4638, 0.9746, 0.706], ["O", 0.5328, 0.7015, 0.8449], ["Ta", 0.8856, 0.867, 0.4955], ["O", 0.765, 0.5395, 0.6804], ["O", 0.6876, 0.1275, 0.5316], ["Ta", 0.4458, 0.7505, 0.8992], ["O", 0.4876, 0.5702, 0.9127], ["Ta", 0.8996, 0.3787, 0.9246], ["O", 0.8002, 0.3769, 0.8734], ["O", 0.4196, 0.4191, 0.7163], ["O", 0.0957, 0.4331, 0.6135], ["Ta", 0.1795, 0.3062, 0.8577], ["O", 0.4921, 0.1414, 0.7244], ["O", 0.4423, 0.4753, 0.4554], ["O", 0.2683, 0.5474, 0.5085], ["Ta", 0.2119, 0.9996, 0.9], ["O", 0.1563, 0.4629, 0.8254], ["O", 0.121, 0.1461, 0.9884], ["O", 0.8949, 0.9227, 0.5517], ["O", 0.2978, 0.6417, 0.6726], ["O", 0.961, 0.5421, 0.912], ["O", 0.5386, 0.5529, 0.6596], ["O", 0.8705, 0.2029, 0.9223], ["O", 0.5982, 0.8415, 0.8964], ["O", 0.5437, 0.0744, 0.6424], ["O", 0.6195, 0.1368, 0.9834], ["O", 0.2816, 0.2866, 0.4616], ["Ta", 0.6955, 0.7979, 0.8514], ["O", 0.1472, 0.928, 0.8503], ["O", 0.7831, 0.6531, 0.867], ["O", 0.4643, 0.3189, 0.9679], ["O", 0.2386, 0.9574, 0.6126], ["O", 0.1309, 0.1869, 0.6166], ["O", 0.7912, 0.9861, 0.9493], ["O", 0.9025, 0.82, 0.7936], ["O", 0.1719, 0.7206, 0.6047], ["O", 0.2861, 0.4682, 0.9533], ["O", 0.9329, 0.1931, 0.7741], ["O", 0.6498, 0.2915, 0.5878], ["O", 0.4453, 0.7662, 0.9578], ["O", 0.8341, 0.7579, 0.7163], ["Ta", 0.0487, 0.592, 0.6034], ["O", 0.2122, 0.7168, 0.4559], ["Ta", 0.1164, 0.0508, 0.6518], ["O", 0.3254, 0.3876, 0.8742], ["O", 0.0378, 0.0118, 0.9143], ["O", 0.8035, 0.0113, 0.7512], ["O", 0.0498, 0.7116, 0.8545], ["O", 0.2409, 0.3309, 0.5426], ["Ta", 0.8588, 0.6744, 0.6643], ["Ta", 0.3964, 0.0395, 0.6109], ["Ta", 0.3485, 0.3998, 0.4987], ["O", 0.7733, 0.4195, 0.5274], ["O", 0.8689, 0.3816, 0.4323], ["O", 0.0656, 0.125, 0.701], ["O", 0.7087, 0.8811, 0.5015], ["O", 0.3448, 0.466, 0.6051], ["O", 0.6166, 0.5153, 0.7477], ["O", 0.7271, 0.3058, 0.6811], ["Ta", 0.0882, 0.1456, 0.7599], ["O", 0.7793, 0.1046, 0.6253], ["O", 0.9242, 0.0511, 0.8403], ["O", 0.0325, 0.5298, 0.4584], ["O", 0.302, 0.6655, 0.8708], ["Ta", 0.1176, 0.6272, 0.494], ["Ta", 0.8737, 0.0454, 0.9019], ["Ta", 0.8166, 0.9492, 0.6031], ["O", 0.4962, 0.3621, 0.5245], ["O", 0.2728, 0.3404, 0.6627], ["O", 0.2476, 0.1581, 0.8863], ["O", 0.0955, 0.9803, 0.7705]]}, "definitions": "The barrier for holes is the channel's valence edge less the insulator's, and that for electrons is the insulator's conduction edge less the channel's. By our own rule, the glass's valence edge passes over one filled level for every 20 anions, which in oxides usually puts it 0.2 to 0.7 eV under the highest, and with nitrogen can put it further. Its conduction edge passes over up to as many empty levels that are spread over fewer than ten atoms.", "run_times": ["r²SCAN and HSE06 on the channel's crystal in our DFT code (8 atoms): 120 s on 16 vCPUs (Intel Xeon).", "melt, quench and vibrations of the glass with PET-MAD, 6 runs (98 atoms): 900 to 1,981 s each on 4 vCPUs (AMD EPYC, Intel Xeon).", "r²SCAN relaxation of the glass in our DFT code, 6 runs (98 atoms): 135 to 507 s each on 16 vCPUs (AMD EPYC, Intel Xeon).", "levels of the glass in our DFT code, once with HSE06 and twice with dielectric-dependent PBE0, 6 runs (98 atoms): 205 to 414 s each on 16 vCPUs (AMD EPYC).", "melt and quench of the insulator on the channel with PET-MAD, 10 runs (216 atoms): 1,011 to 1,139 s each on 16 vCPUs (AMD EPYC).", "r²SCAN relaxation of the stack in our DFT code, 10 runs (216 atoms): 142 to 474 s each on 16 vCPUs (AMD EPYC, Intel Xeon)."]}